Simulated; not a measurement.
{"formula": "In4As3P", "space_group": "Pmm2", "property": "point defect", "of": {"defect": "O on P's site"}, "method": {"name": "r²SCAN+rVV10 supercell at one k-point, searched from several starting structures in PBEsol, corrected for its size, and set against HSE06's band edges", "program": "VASP 6.6.1, with our DFT code for the band edges and the permittivity, and pydefect 0.10.1 for the correction", "known_error": "Twenty donors' levels were 0.15 eV from measured ones on average, but the seven deeper than 0.1 eV were 0.4 off and the worst 1.4; formation energies were 0.5 eV off for Schottky and Frenkel pairs, nearly all in halides, and a like calculation of neutral oxygen vacancies was 0.8 eV off."}, "notes": ["O₂ is taken as no richer than at 1000 K and 1 bar, and all else is at 0 K."], "caution": "Some of these results are doubtful; see the notes after them.", "structure": {"cell": {"a": 4.264, "b": 8.531, "c": 6.032}, "sites": [["In", "1a", 0, 0, 0], ["In", "1b", 0, 0.5, 0.0151], ["In", "2h", 0.5, 0.2559, 0.4998], ["As", "1c", 0.5, 0, 0.2544], ["As", "2g", 0, 0.2536, 0.7538], ["P", "1d", 0.5, 0.5, 0.2532]], "relaxed_in": "r²SCAN+rVV10", "starting_structure": "a calculated one from the Materials Project"}, "values": {"host_band_gap_eV": 0.64, "stable_charges": [1, 0], "transition_levels": [{"charges": "+1/0", "above_valence_band_eV": 0.63, "below_conduction_band_eV": 0.0, "kind": "shallow donor"}], "formation_energy_with_fermi_level_at_valence_band_top_eV": {"+1": 1.21, "0": 1.84, "-1": 2.96}, "formation_energy_with_fermi_level_in_mid_gap_eV": 1.53, "growth_for_these_energies": {"favours_the_defect": "most", "chemical_potentials_from_elements_at_0_K_eV": {"O": -3.3, "P": -0.7}, "in_equilibrium_with": ["elemental In", "solid InAs from the Materials Project", "solid In₂O(PO₄) from the Materials Project"]}}, "ground_state": {"method": "r²SCAN+rVV10", "program": "our DFT code", "energy_above_hull_meV_per_atom": 2, "magnetic_order": "none"}, "notes_on_the_results": {"notes": ["Charges from +1 to −3 were calculated, in a supercell of 48 atoms whose images lie 10.4 Å apart. There, at one mean-value k-point, away from Γ, VASP relaxed 18 defect structures with PBEsol, and then, with r²SCAN+rVV10, the best at each charge that the defect held. A relaxation stops, often at its first step in the second functional, once it is predicted to gain under 4 meV more in the first or 8 meV in the second, and that gain is counted. One that runs out of steps may have up to 50 meV left. The size correction (after Kumagai and Oba) uses a static permittivity of 13.7 to 14.4 by axis, from our DFT code's perturbation theory with r²SCAN. That functional gives this crystal a direct gap of only 0.36 eV, so the permittivity is a rough one, from a coarse k-mesh that avoids the points of high symmetry.", "Aligned by the mean electrostatic potential, HSE06's valence-band top lies 0.16 eV below r²SCAN+rVV10's, and its conduction-band bottom 0.14 eV above r²SCAN+rVV10's, whose gap is 0.33 eV with the supercell's settings. Unless it is said below, a deep level stays put while those edges move, so its depth changes by that edge's shift.", "The level (+1/0) is shallow: no deeper state of its electron was found by a search that began in PBEsol, and a hydrogen-like model with a calculated band mass of 0.057 free-electron masses binds it by under 0.01 eV. No negative state was found to be stable in the gap (though the crossing (+1/−1) lies only 0.24 eV inside the conduction band).", "At a charge of +1, it has 4 In at 2.33 Å, where P had 4 In at 2.56 Å.", "At a charge of −1 it or the atoms near it can rearrange, but the best such structure that was found misses being stable by 0.49 eV where it comes nearest: it has 4 In at 2.16 to 2.54 Å, where P had 4 In at 2.56 Å, and lies 0.5 Å off the site.", "These energies put the crystal 2 meV per atom above its competing phases of other formulas, which is within the functional's error, so it is taken as level with them, which narrows the chemical potentials' range or fixes them.", "With the Fermi level at the valence-band top, the formation energy is 4.76 eV at a charge of −2 and 6.43 eV at −3. By these runs those charges are never stable, and in a larger cell the defect may not keep them.", "With so narrow a gap in r²SCAN the bands are far from parabolic, so the band mass is rough, and so is a shallow level's depth. Only the nearest neighbours are listed, so longer bonds may be left out.", "The remaining notes are on the crystal's structure and ground state.", "In r²SCAN+rVV10, a gap as narrow as this crystal's is often half the real one, or less."]}, "run_times": {"this_property": ["Our DFT code, r²SCAN single point, 2 runs (8 atoms): 10 s (54 k-points) and 20 s (180 k-points) on 4 vCPUs (AMD EPYC).", "Our DFT code, r²SCAN single point with band energies (8 atoms, 108 k-points, bands at 135 k-points): 10 s on 16 vCPUs (AMD EPYC).", "Our DFT code, r²SCAN single point with band energies, 3 runs (8 atoms, 108 k-points): from 10 s (bands at 4 k-points) to 14 s (bands at 17 k-points) on 4 vCPUs (AMD EPYC), summing to 35 s.", "Our DFT code, HSE06 single point with band energies (8 atoms, 108 k-points, bands at 3 k-points): 2.3 min on 16 vCPUs (AMD EPYC).", "Our DFT code, r²SCAN DFPT permittivity and Born charges with their ground state (8 atoms, 54 k-points): 87 s on 16 vCPUs (AMD EPYC).", "Our DFT code, r²SCAN DFPT Γ-point phonons with their ground state (8 atoms, 54 k-points): 7.7 min on 16 vCPUs (AMD EPYC).", "pydefect, finite-size charge corrections, 19 runs: 2 to 3 s each on 4 vCPUs (AMD EPYC), summing to 42 s.", "Its runs, timed or not, include those on the perfect crystal, and any on an element, but not those behind its hull of competing phases."]}}